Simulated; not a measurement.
{"formula": "CsMgSbTe3", "space_group": "Cmc2_1", "property": "orbital make-up of the electronic states", "method": {"name": "r²SCAN+rVV10, with Löwdin's projections of the states", "program": "our DFT code", "known_error": "In our tests on 61 crystals, our DFT code and VASP agreed within 0.05 eV on a centre and 1 point on a share nine times in ten, but another choice of orbitals often changes a share by 10 to 60% of itself, and typically moves a centre by 0.1 eV, or by 0.3 for an early metal's d and 0.7 for a metal's p."}, "notes": ["Our DFT code projects the states on free atoms' orbitals, made orthogonal by Löwdin's method, and our own script averages over energy, so counts and shares are approximate.", "A shell's centre is the mean energy of the middle 80% of its filled states, over all its element's atoms, and its marks are the means around their 10% and 90% points. Its count includes its share of the bonds, so a formally empty shell has one too.", "Energies are from the valence-band top, and states are counted down to −17 eV. A shell may have gaps between its marks, so its centre is a mean and needn't be a level. Weight in a distant band can pull a mark far out, and the centre too.", "The shares of the highest filled and the lowest empty state are means over any states that are degenerate with them. Those within 0.3 eV can differ, since a flatter band nearby can outweigh that state.", "The rest of the states lies in shells that aren't named, such as most elements' outer s, or in no orbital, as between the atoms. Most metals' empty p shells aren't projected on, so their neighbours' counts and shares take in part of that weight.", "The empty d shell of Cs isn't projected on, so the other atoms' shares take in part of that weight.", "These states are calculated without spin–orbit coupling, which would split Cs 5p, Sb 5p and Te 5p.", "The remaining notes are on the crystal's structure and ground state.", "Without spin–orbit coupling, a narrow gap in r²SCAN+rVV10 of a compound of Sb, Te, Hg or Tl can be too wide as well as too narrow."], "structure": {"cell": {"a": 4.511, "b": 16.737, "c": 11.807}, "sites": [["Cs", "4a", 0, 0.2438, 0], ["Mg", "4a", 0, 0.0414, 0.4933], ["Sb", "4a", 0, 0.4936, 0.7386], ["Te", "4a", 0, 0.1201, 0.6997], ["Te", "4a", 0, 0.1285, 0.2943], ["Te", "4a", 0, 0.441, 0.5039]], "relaxed_in": "r²SCAN+rVV10", "starting_structure": "a calculated one, made by putting other elements into a structure from the Materials Project or the Crystallography Open Database and relaxing it with the learned potential PET-OMat"}, "values": {"filled_shells": {"Cs 5p": {"electrons_per_atom": 6.0, "centre_eV": -8.73, "lower_mark_eV": -8.9, "upper_mark_eV": -8.5}, "Sb 5s": {"electrons_per_atom": 1.9, "centre_eV": -8.63, "lower_mark_eV": -11.9, "upper_mark_eV": -1.8}, "Sb 5p": {"electrons_per_atom": 2.7, "centre_eV": null, "lower_mark_eV": null, "upper_mark_eV": -2.0}, "Te 5s": {"electrons_per_atom": 1.9, "centre_eV": -10.6, "lower_mark_eV": -11.8, "upper_mark_eV": -7.6}, "Te 5p": {"electrons_per_atom": 4.8, "centre_eV": -1.98, "lower_mark_eV": -4.2, "upper_mark_eV": -0.7}}, "shares_within_0.3_eV_of_the_valence_band_top_percent": {"Te 5p": 80, "Sb 5s": 14, "Sb 5p": 3, "the rest": 3}, "shares_within_0.3_eV_of_the_conduction_band_bottom_percent": {"Sb 5p": 60, "Te 5p": 23, "Te 5s": 6, "Sb 5s": 2, "the rest": 10}, "shares_of_the_highest_filled_state_percent": {"Te 5p": 80, "Sb 5s": 16, "Sb 5p": 2, "the rest": 2}, "shares_of_the_lowest_empty_state_percent": {"Sb 5p": 61, "Te 5p": 16, "Te 5s": 6, "Sb 5s": 1, "the rest": 15}}, "ground_state": {"method": "r²SCAN+rVV10", "program": "our DFT code", "energy_above_hull_meV_per_atom": 18, "magnetic_order": "none"}, "notes_on_the_results": {"notes": ["Part of Sb 5p lies far down, among the s bands, which pull its lower mark down to −9.0 eV, and can pull its centre too, which comes out at −3.70 eV, so neither is given as a value.", "The highest energy at which Cs 5p holds most of the states is −8.56 eV, with no empty range between that and the next filled states."]}, "run_times": {"this_property": ["Our DFT code, r²SCAN+rVV10 single point with density of states (12 atoms, 147 k-points, 845-point k-mesh for the density of states): 61 s on 16 vCPUs (AMD EPYC)."]}}